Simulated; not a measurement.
{"series": "Loss of C2H4 from MCl(C2H4) as a neutral molecule, in the gas", "what_changes": "the central atom, M", "about": "These values are gathered from the members' own records, and the series may have further members that aren't given here. A pair of members is compared in the methods that have both. The methods disagree on it if two put it in opposite orders, each by more than any stated margin, and it's otherwise too close to tell if one is within that margin. Signs are counted likewise. A percentage is null where the mean size is within the margin. Agreement between methods doesn't show that they're right.", "quantities": [{"quantity": "the reaction's enthalpy at 298 K, in kJ/mol", "methods_and_checks": ["Single points, in Gaussian bases, on PBE0-D3(BJ) structures, with shared vibrational and spin–orbit terms. CCSD(T) is in a triple-zeta basis, with MP2's correction to quadruple zeta. A member may never have been made. The check that follows covers only the members that are marked as within it. On 25 measured binding enthalpies of neutral ligands (mostly CO on transition metals, and amines and ethers on group 13), ωB97M-V is off by a mean of 13 kJ/mol (12%), and misses the marks that were set beforehand."], "members": [{"member": "CuCl(C2H4)", "note": "It's within the check. ωB97M-V's reaction energy is 27 kJ/mol below CCSD(T)'s 182 (both electronic), so the main value is unsure.", "ωB97M-V": 150.4, "PBE0-D3(BJ)": 164.3, "r²SCAN-D4": 198.6, "ωB97M(2)": 183.7, "CCSD(T)": 177.5}, {"member": "AgCl(C2H4)", "ωB97M-V": 102.9, "PBE0-D3(BJ)": 114.1, "r²SCAN-D4": 130.9, "ωB97M(2)": 116.5, "CCSD(T)": 116.1}, {"member": "AuCl(C2H4)", "note": "It's within the check.", "ωB97M-V": 187.1, "PBE0-D3(BJ)": 204.2, "r²SCAN-D4": 219.9, "ωB97M(2)": 202.6, "CCSD(T)": 196.4}], "agreement": {"margin": 4.0, "all methods": {"on_each_member's_sign": {"agree": 3, "disagree": 0}, "on_each_pair's_order": {"agree": 3, "disagree": 0}}, "PBE0-D3(BJ) against ωB97M-V": {"on_each_member's_sign": {"agree": 3, "disagree": 0}, "on_each_pair's_order": {"agree": 3, "disagree": 0}, "mean_difference": 14.1, "mean_absolute_difference_as_percent_of_the_mean_size": 9.6, "mean_absolute_difference_in_changes_between_members_as_percent_of_their_mean_size": 7.0}, "r²SCAN-D4 against ωB97M-V": {"on_each_member's_sign": {"agree": 3, "disagree": 0}, "on_each_pair's_order": {"agree": 3, "disagree": 0}, "mean_difference": 36.3, "mean_absolute_difference_as_percent_of_the_mean_size": 24.8, "mean_absolute_difference_in_changes_between_members_as_percent_of_their_mean_size": 24.0}, "ωB97M(2) against ωB97M-V": {"on_each_member's_sign": {"agree": 3, "disagree": 0}, "on_each_pair's_order": {"agree": 3, "disagree": 0}, "mean_difference": 20.8, "mean_absolute_difference_as_percent_of_the_mean_size": 14.2, "mean_absolute_difference_in_changes_between_members_as_percent_of_their_mean_size": 23.4}, "CCSD(T) against ωB97M-V": {"on_each_member's_sign": {"agree": 3, "disagree": 0}, "on_each_pair's_order": {"agree": 3, "disagree": 0}, "mean_difference": 16.5, "mean_absolute_difference_as_percent_of_the_mean_size": 11.3, "mean_absolute_difference_in_changes_between_members_as_percent_of_their_mean_size": 21.1}}}]}